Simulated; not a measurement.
{"series": "Responses to fields and strains: Fluorite oxides with 1 Sc on cation sites and 1 Ta on cation sites, in a cell of 32 formula units, stress-free", "what_changes": "the host", "about": "These values are gathered from the members' own records, and the series may have further members that aren't given here. A pair of members is compared in the methods that have both. The methods disagree on it if two put it in opposite orders, each by more than any stated margin, and it's otherwise too close to tell if one is within that margin. Signs are counted likewise. A percentage is null where the mean size is within the margin. Agreement between methods doesn't show that they're right.", "quantities": [{"quantity": "the polar phase's mean static permittivity", "methods_and_checks": ["DFT, for one domain at 0 K, from structures that the learned potential PET-MAD proposed. Each functional has its own relaxations. Against measurements, the static permittivity of stress-free cells in r²SCAN+rVV10 had errors of −31 to +145% (8 values) in HfO2 and its alloys and −11 to +27% (6 values) in ZrO2 and its alloys."], "members": [{"member": "Hf0.5Zr0.5O2", "r²SCAN+rVV10": 23.1, "r²SCAN": 23.9, "PBEsol": 24.5, "LDA": 22.9, "HSE06": 22.9}, {"member": "HfO2", "r²SCAN+rVV10": 21.3, "r²SCAN": 22.0, "PBEsol": 22.6, "LDA": 21.4, "HSE06": 21.1}, {"member": "ZrO2", "r²SCAN+rVV10": 25.1, "r²SCAN": 26.0, "PBEsol": 26.5, "LDA": 24.7, "HSE06": 24.9}], "agreement": {"margin": 0.2, "all methods": {"on_each_member's_sign": {"agree": 3, "disagree": 0}, "on_each_pair's_order": {"agree": 3, "disagree": 0}}, "r²SCAN against r²SCAN+rVV10": {"on_each_member's_sign": {"agree": 3, "disagree": 0}, "on_each_pair's_order": {"agree": 3, "disagree": 0}, "mean_difference": 0.8, "mean_absolute_difference_as_percent_of_the_mean_size": 3.5, "mean_absolute_difference_in_changes_between_members_as_percent_of_their_mean_size": 5.3}, "PBEsol against r²SCAN+rVV10": {"on_each_member's_sign": {"agree": 3, "disagree": 0}, "on_each_pair's_order": {"agree": 3, "disagree": 0}, "mean_difference": 1.37, "mean_absolute_difference_as_percent_of_the_mean_size": 5.9, "mean_absolute_difference_in_changes_between_members_as_percent_of_their_mean_size": 2.6}, "LDA against r²SCAN+rVV10": {"on_each_member's_sign": {"agree": 3, "disagree": 0}, "on_each_pair's_order": {"agree": 3, "disagree": 0}, "mean_difference": -0.167, "mean_absolute_difference_as_percent_of_the_mean_size": 1.0, "mean_absolute_difference_in_changes_between_members_as_percent_of_their_mean_size": 13.2}, "HSE06 against r²SCAN+rVV10": {"on_each_member's_sign": {"agree": 3, "disagree": 0}, "on_each_pair's_order": {"agree": 3, "disagree": 0}, "mean_difference": -0.2, "mean_absolute_difference_as_percent_of_the_mean_size": 0.9, "mean_absolute_difference_in_changes_between_members_as_percent_of_their_mean_size": 0.0}}}, {"quantity": "the polar phase's e33, in C/m²", "methods_and_checks": ["DFT, for one domain at 0 K, from structures that the learned potential PET-MAD proposed. Each functional has its own relaxations. Signs are for an axis along the polarisation, as counted from the fluorite structure. This quantity wasn't checked against measurements in HfO2 or ZrO2."], "members": [{"member": "Hf0.5Zr0.5O2", "r²SCAN+rVV10": -1.51, "r²SCAN": -1.38, "PBEsol": -1.43, "LDA": -1.6, "HSE06": -1.36}, {"member": "HfO2", "r²SCAN+rVV10": -1.38, "r²SCAN": -1.27, "PBEsol": -1.32, "LDA": -1.45, "HSE06": -1.3}, {"member": "ZrO2", "r²SCAN+rVV10": -1.65, "r²SCAN": -1.49, "PBEsol": -1.54, "LDA": -1.75, "HSE06": -1.42}], "agreement": {"margin": 0.015, "all methods": {"on_each_member's_sign": {"agree": 3, "disagree": 0}, "on_each_pair's_order": {"agree": 3, "disagree": 0}}, "r²SCAN against r²SCAN+rVV10": {"on_each_member's_sign": {"agree": 3, "disagree": 0}, "on_each_pair's_order": {"agree": 3, "disagree": 0}, "mean_difference": 0.133, "mean_absolute_difference_as_percent_of_the_mean_size": 8.8, "mean_absolute_difference_in_changes_between_members_as_percent_of_their_mean_size": 18.5}, "PBEsol against r²SCAN+rVV10": {"on_each_member's_sign": {"agree": 3, "disagree": 0}, "on_each_pair's_order": {"agree": 3, "disagree": 0}, "mean_difference": 0.0833, "mean_absolute_difference_as_percent_of_the_mean_size": 5.5, "mean_absolute_difference_in_changes_between_members_as_percent_of_their_mean_size": 18.5}, "LDA against r²SCAN+rVV10": {"on_each_member's_sign": {"agree": 3, "disagree": 0}, "on_each_pair's_order": {"agree": 3, "disagree": 0}, "mean_difference": -0.0867, "mean_absolute_difference_as_percent_of_the_mean_size": 5.7, "mean_absolute_difference_in_changes_between_members_as_percent_of_their_mean_size": 11.1}, "HSE06 against r²SCAN+rVV10": {"on_each_member's_sign": {"agree": 3, "disagree": 0}, "on_each_pair's_order": {"agree": 3, "disagree": 0}, "mean_difference": 0.153, "mean_absolute_difference_as_percent_of_the_mean_size": 10.1, "mean_absolute_difference_in_changes_between_members_as_percent_of_their_mean_size": 55.6}}}, {"quantity": "the polar phase's d33 with its plane clamped, in pm/V", "methods_and_checks": ["DFT, for one domain at 0 K, from structures that the learned potential PET-MAD proposed. Each functional has its own relaxations. Signs are for an axis along the polarisation, as counted from the fluorite structure. This quantity wasn't checked against measurements in HfO2 or ZrO2."], "members": [{"member": "Hf0.5Zr0.5O2", "r²SCAN+rVV10": -3.88, "r²SCAN": -3.52, "PBEsol": -3.81, "LDA": -4.13, "HSE06": -3.37}, {"member": "HfO2", "r²SCAN+rVV10": -3.41, "r²SCAN": -3.12, "PBEsol": -3.41, "LDA": -3.61, "HSE06": -3.14}, {"member": "ZrO2", "r²SCAN+rVV10": -4.41, "r²SCAN": -3.93, "PBEsol": -4.25, "LDA": -4.7, "HSE06": -3.6}], "agreement": {"margin": 0.05, "all methods": {"on_each_member's_sign": {"agree": 3, "disagree": 0}, "on_each_pair's_order": {"agree": 3, "disagree": 0}}, "r²SCAN against r²SCAN+rVV10": {"on_each_member's_sign": {"agree": 3, "disagree": 0}, "on_each_pair's_order": {"agree": 3, "disagree": 0}, "mean_difference": 0.377, "mean_absolute_difference_as_percent_of_the_mean_size": 9.7, "mean_absolute_difference_in_changes_between_members_as_percent_of_their_mean_size": 19.0}, "PBEsol against r²SCAN+rVV10": {"on_each_member's_sign": {"agree": 3, "disagree": 0}, "on_each_pair's_order": {"agree": 3, "disagree": 0}, "mean_difference": 0.0767, "mean_absolute_difference_as_percent_of_the_mean_size": 2.0, "mean_absolute_difference_in_changes_between_members_as_percent_of_their_mean_size": 16.0}, "LDA against r²SCAN+rVV10": {"on_each_member's_sign": {"agree": 3, "disagree": 0}, "on_each_pair's_order": {"agree": 3, "disagree": 0}, "mean_difference": -0.247, "mean_absolute_difference_as_percent_of_the_mean_size": 6.3, "mean_absolute_difference_in_changes_between_members_as_percent_of_their_mean_size": 9.0}, "HSE06 against r²SCAN+rVV10": {"on_each_member's_sign": {"agree": 3, "disagree": 0}, "on_each_pair's_order": {"agree": 3, "disagree": 0}, "mean_difference": 0.53, "mean_absolute_difference_as_percent_of_the_mean_size": 13.6, "mean_absolute_difference_in_changes_between_members_as_percent_of_their_mean_size": 54.0}}}, {"quantity": "the tetragonal phase's mean static permittivity", "methods_and_checks": ["DFT, for one domain at 0 K, from structures that the learned potential PET-MAD proposed. Each functional has its own relaxations. Against measurements, the static permittivity of stress-free cells in r²SCAN+rVV10 had errors of −31 to +145% (8 values) in HfO2 and its alloys and −11 to +27% (6 values) in ZrO2 and its alloys."], "members": [{"member": "Hf0.5Zr0.5O2", "r²SCAN+rVV10": 98.4, "r²SCAN": 82.4, "PBEsol": 92.1, "LDA": 53.9, "HSE06": 74.4}, {"member": "HfO2", "note": "In r²SCAN and HSE06 the tetragonal cell has distorted with the cell's own period, and only 30 to 40% of the Hf and Zr that could have eight bonds keep them. That can halve its permittivity. The other methods are in a less distorted form. In r²SCAN+rVV10 the tetragonal cell would deform if it were wholly free, so its permittivity is only that of a held cell. The other methods weren't tested for that. The tetragonal phase's ions don't respond linearly to fields of ±1 MV/cm in r²SCAN+rVV10, so its linear values may hold only for much smaller ones.", "PBEsol": 96.1, "LDA": 69.6, "HSE06": 26.9}, {"member": "ZrO2", "r²SCAN+rVV10": 61.8, "r²SCAN": 98.1, "PBEsol": 64.3, "LDA": 44.2, "HSE06": 74.1}]}, {"quantity": "the monoclinic phase's mean static permittivity", "methods_and_checks": ["DFT, for one domain at 0 K, from structures that the learned potential PET-MAD proposed. Each functional has its own relaxations. Against measurements, the static permittivity of stress-free cells in r²SCAN+rVV10 had errors of −31 to +145% (8 values) in HfO2 and its alloys and −11 to +27% (6 values) in ZrO2 and its alloys."], "members": [{"member": "Hf0.5Zr0.5O2", "r²SCAN+rVV10": 18.7, "r²SCAN": 19.0, "PBEsol": 19.6, "LDA": 18.7, "HSE06": 18.3}, {"member": "HfO2", "r²SCAN+rVV10": 17.6, "r²SCAN": 17.9, "PBEsol": 18.5, "LDA": 17.7, "HSE06": 17.2}, {"member": "ZrO2", "r²SCAN+rVV10": 19.9, "r²SCAN": 20.2, "PBEsol": 20.8, "LDA": 19.6, "HSE06": 19.4}], "agreement": {"margin": 0.2, "all methods": {"on_each_member's_sign": {"agree": 3, "disagree": 0}, "on_each_pair's_order": {"agree": 3, "disagree": 0}}, "r²SCAN against r²SCAN+rVV10": {"on_each_member's_sign": {"agree": 3, "disagree": 0}, "on_each_pair's_order": {"agree": 3, "disagree": 0}, "mean_difference": 0.3, "mean_absolute_difference_as_percent_of_the_mean_size": 1.6, "mean_absolute_difference_in_changes_between_members_as_percent_of_their_mean_size": 0.0}, "PBEsol against r²SCAN+rVV10": {"on_each_member's_sign": {"agree": 3, "disagree": 0}, "on_each_pair's_order": {"agree": 3, "disagree": 0}, "mean_difference": 0.9, "mean_absolute_difference_as_percent_of_the_mean_size": 4.8, "mean_absolute_difference_in_changes_between_members_as_percent_of_their_mean_size": 0.0}, "LDA against r²SCAN+rVV10": {"on_each_member's_sign": {"agree": 3, "disagree": 0}, "on_each_pair's_order": {"agree": 3, "disagree": 0}, "mean_difference": -0.0667, "mean_absolute_difference_as_percent_of_the_mean_size": 0.7, "mean_absolute_difference_in_changes_between_members_as_percent_of_their_mean_size": 17.4}, "HSE06 against r²SCAN+rVV10": {"on_each_member's_sign": {"agree": 3, "disagree": 0}, "on_each_pair's_order": {"agree": 3, "disagree": 0}, "mean_difference": -0.433, "mean_absolute_difference_as_percent_of_the_mean_size": 2.3, "mean_absolute_difference_in_changes_between_members_as_percent_of_their_mean_size": 4.3}}}]}